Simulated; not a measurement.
{"film": "amorphous Ga–Zn oxide (Ga:Zn = 1:2)", "defect": "one added H", "series": "Added H atoms in amorphous Ga–Zn oxide (Ga:Zn = 1:2), from site to site", "method": "Plane-wave PAW DFT in our DFT code, at the one k-point (¼, ¼, ¼) and at the film's own fixed lattice. r²SCAN found the structures, with the middle of a smooth cutoff at 330 eV in the searches and then at 540 eV. HSE06, DD-PBE0 and HISS are single points at those structures, at 510 eV. DD-PBE0 has 1/ε∞ = 0.302 of exact exchange, by the film's calculated ε∞, and HISS is a double range-separated hybrid. An even number of electrons was relaxed without spin, and then tested for a lower magnetic state in r²SCAN, but in the hybrids only at saddles with a narrow gap. \"HSE06, relaxed\" is no single point, but has each structure converged again in HSE06. At each charge DFT relaxed starting structures about the site, and for a full shell that stayed there a learned potential proposed more. The lowest form at the site was taken, which needn't be the lowest in the cell. Where hops were searched, it then settled, step by step, into any lower minimum that it reaches with its electrons kept, either over less than 0.2 eV or, if that minimum is no hop away, by a way no higher than its lowest hop. Values are for the settled form unless they say otherwise. H was searched throughout one sphere, of radius 3.5 Å about an O, so its forms lie at different places. At +1 it's a hydroxyl. At −1 it was searched as H⁻ on metal, and separately as a hydroxyl beside two electrons that metals trap within 4.2 Å of the H, and a level takes the lower of those in each method unless it says otherwise. That second search mostly began by drawing two metals together as the O between them made way. It had no learned potential, hops or settling, so how fast its form arises is unknown, and charge 0 wasn't started from it. A formation energy has the Fermi level at the conduction edge, counts O from ½O₂ and H from ½H₂ at rest, and has Kumagai and Oba's correction for a charge's images. A level (q/q′) is the Fermi level at which those charges tie. Levels are counted from the same method's conduction edge in the perfect cell, with its atoms at rest, so a negative one is in the gap and a positive one in the band. That edge is at Γ, from a 2×2×2 mesh. Electrons that spread over more than a quarter of the atoms are the band's, and give no value. Atoms' shares and charges, lengths and harmonic wavenumbers are r²SCAN's. A free energy adds the ideal gas and three modes for each atom that comes or goes, and no other change in the film's vibrations or edges. To see whether the glass itself had relaxed, each full shell's form was undone, with any missing O put back in the best of up to 25 holes. A form one hop away wasn't, and may include such a gain. It's the end of one of the lowest few hops, and others may end lower. In, Ga and Zn count as bonded to O within 2.65, 2.35 and 2.5 Å, and to H within 2.45, 2.2 and 2.25. A bond to O is broken or made if it passes that by 0.15 Å on both sides. Coordinates are in Å from the O, the vacant site, the H or the middle of two H.", "film's_making": "The film is modelled by 7 cubic, periodic and stoichiometric cells of 156 atoms, with no surface and no hydrogen of their own. A learned potential cooled each from a melt, at 30 K/ps from 1,900 to 700 K, at no pressure. Most compositions were cooled more slowly, but those like this one then tend to crystallise. 1 more of this film's cells was dropped for beginning to crystallise. r²SCAN relaxed the cells to zero pressure, though a cube keeps a shear stress of about 1 GPa, and aged them: it put a vacancy (neutral, and +2) or a proton at each O, or a hydride beside each metal atom, relaxed, undid that and relaxed again, and kept any form that was over 0.04 eV lower with no O–O or metal–metal bond. A wider search can still find lower ones. A sputtered or ALD film isn't made so, and its structure may differ.", "known_errors": "At 34 sites r²SCAN's search was repeated with twice the effort and another seed. Of their 60 forms, 49 kept their energy within 0.05 eV. Seven came out lower, by up to 0.4 eV (about 30% of r²SCAN's gap), and four higher, by up to 0.75. Forms in five compositions were relaxed again in cells eight times as large, in r²SCAN at the lower cutoff and with no new search. Some bare vacancies then gave their electrons to the band, and fell by 0.4 to 1.5 eV (30% of r²SCAN's gap or more), so the small cell can hold forms that a film wouldn't. They were all three neutral ones whose filled level lay within 0.3 eV of the conduction edge, three of 13 from there to 0.7, and seven of nine at +1 within 0.6, but none of 13 deeper forms. With electrons kept at the defect, 39 levels moved by 0.05 eV (root mean square; 4% of that gap), and 81 formation energies by 0.06, but 20 others, in which more than five atoms move over 0.5 Å, by 0.18 (15%). At the same structures, 16 r²SCAN levels differed in VASP by 0.04 eV, and 40 formation energies by 0.07 (root mean squares; 3 and 5% of the gap). From each method's conduction edge, 29 levels lay on average 0.57 eV higher in r²SCAN than in the RPA with G₀W₀'s edge, and 0.40 higher in HSE06 (19 and 14% of G₀W₀'s gap). DD-PBE0's and HISS's differed from the RPA's by 2 and 5% of it (root mean squares), though their gaps are 17% wider. Those tests were made before the hydroxyl was searched at −1. With about twice the starts its energy stayed within 0.05 eV at 17 of 24 sites, fell at six, by up to 0.3 eV (about 25% of r²SCAN's gap), and rose at one, by 0.4. A site then also starts from the whole cell's other minima, which lowered about one in eight, by a median of 0.3 eV and up to 1.2. Others may be missed by as much. In cells eight times as large, 20 forms with two electrons trapped beside one H were relaxed again too. Five of the nine whose filled level lay over r²SCAN's conduction edge or within 0.3 eV of it gave them to the band, but none of 11 deeper ones. With their electrons kept, their levels moved by 0.05 eV (root mean square; 3% of r²SCAN's gap). With the hydroxyl, 13 r²SCAN levels differed in VASP by 0.02 eV (2% of the gap), and 11 lay on average 0.57 eV over the RPA's, HSE06's 0.36 over, DD-PBE0's 0.04 under and HISS's 0.06 over (19, 12, 1 and 2% of G₀W₀'s gap). The correction for images puts its whole charge at the H, which by a model of two point charges lowers its level by about 0.02 eV.", "lab_check": "We found no measured thermodynamic level or formation energy of this defect in an amorphous film, so those and their trends with composition are unchecked. r²SCAN and HSE06 make H a shallow donor in crystalline ZnO, In₂O₃ and β-Ga₂O₃, as H or muonium is observed to be, while DD-PBE0 and HISS put its (+1/−1) level 0.3 eV under β-Ga₂O₃'s conduction edge. In dense amorphous InGaZnO₄ each method makes the lowest H⁺ stabler than the lowest H⁻ up to the conduction edge, in all eight cells, and in HSE06 no neutral atom was stable at any of 58 sites, as measured carriers and muons imply. A hydroxyl beside two trapped electrons, which was searched after that check, is stabler than the cell's lowest H⁺ at the edge in one of them in DD-PBE0 and HISS, and in none in r²SCAN or HSE06. With no bar set, H⁻'s filled level there (at the 50 or so sites where it stood out from the valence band) was on average 27% shallower in HSE06 than a measured state that grows with H but may be OH's, and 3 to 6% deeper in HISS and DD-PBE0. Five of hydrogen's harmonic wavenumbers in crystalline ZnO and In₂O₃ were 5.3% from measured ones in r²SCAN (root mean square, with the stretches' anharmonicity taken out), which just misses our bar of 5%. HSE06's gap of amorphous InGaZnO₄ is 21% under measured ones, and DD-PBE0's and HISS's are 8 to 9% over.", "cell": {"atoms": "Ga24 Zn48 O84", "side_Å": 12.56, "film's_density_g/cm³": 5.14}, "site": "cell 4, site 104, an O that was chosen at random, apart from its cell's others", "cell's_gap_eV": {"r²SCAN": 1.69, "HSE06": 2.92, "DD-PBE0": 4.14, "HISS": 3.82, "HSE06, relaxed": 2.95}, "calculated_static_permittivity_in_the_correction": 10.6, "charges": [{"charge": "+1", "starting_structures": "52, of which 9 went to another place or bonding", "hydrogen_is": "a hydroxyl", "hydrogen": [{"nearest_O_Å": 0.979, "next_O_Å": 2.01, "between_those_O_Å": 2.93, "nearest_O's_metals": "Ga at 2.04 Å (5 O), Zn at 2.08 Å (4 O)", "Bader_charge_e": 0.59}], "from_the_chosen_site_Å": 3.21, "film's_change": {"furthest_move": "O by 1.23 Å", "move_over_0.5_Å": "3 O and 1 Ga", "bonds_broken": "1 Ga–O and 1 Zn–O", "bonds_made": "1 Ga–O and 2 Zn–O"}, "atoms_within_3.5_Å_xyz": "H 0.00 0.00 0.00; O -0.16 0.76 -0.60; O 0.40 -1.89 0.52; Ga 1.74 1.06 -1.27; Zn -1.93 0.29 -1.59; Zn 0.49 -2.12 -1.44; O 1.82 -0.72 -1.91; O 1.90 1.94 0.48; O -0.50 1.69 2.12; Zn -2.18 0.87 1.46; Ga -1.15 -2.17 1.46; Ga 0.34 2.77 0.89; O -1.57 -0.68 2.45; O -1.61 -1.50 -2.10; O -3.14 0.82 -0.17; Zn 0.01 0.15 3.44", "H's_wavenumbers_cm⁻¹": [3472, 1065, 738], "formation_energy_eV": {"r²SCAN": -0.37, "HSE06": -0.13, "DD-PBE0": 0.35, "HISS": 0.17, "HSE06, relaxed": -0.11}, "of_which_the_images'_correction_in_r²SCAN_eV": 0.13, "to_add_for_a_free_energy_eV": {"for its H, against 0.05 bar of H₂": {"100 °C": 0.44}}}, {"charge": "0", "searched_without": "any start from the hydroxyl beside trapped electrons, which with one electron may be a form too, and the lowest", "starting_structures": "2, of which 1 gave electrons to the conduction band", "hydrogen_is": "H on metal", "hydrogen": [{"nearest_O_Å": 2.509, "its_metals": "Zn at 1.68 Å (3 O), Zn at 1.85 Å (4 O)", "Bader_charge_e": -0.21}], "from_the_chosen_site_Å": 3.49, "film's_change": {"furthest_move": "Zn by 0.80 Å", "move_over_0.5_Å": "1 Zn", "bonds_made": "1 Zn–O"}, "formation_energy_eV": {"r²SCAN": 1.78, "HSE06": 2.23, "DD-PBE0": 2.34, "HISS": 2.46}}, {"charge": "−1", "searched_as": "H⁻ on metal", "starting_structures": "45, of which 8 went to another place or bonding", "hydrogen_is": "H on metal", "hydrogen": [{"nearest_O_Å": 2.558, "its_metals": "Zn at 1.58 Å (3 O), Zn at 1.75 Å (3 O)", "Bader_charge_e": -0.4}], "from_the_chosen_site_Å": 3.45, "film's_change": {"furthest_move": "O by 1.12 Å", "move_over_0.5_Å": "1 O and 2 Zn", "bonds_broken": "2 Zn–O", "bonds_made": "2 Zn–O"}, "atoms_within_3.5_Å_xyz": "H 0.00 0.00 0.00; Zn 1.29 0.52 0.76; Zn -1.18 -1.10 0.68; O -1.25 -1.97 -1.05; O -1.90 0.07 1.99; O -2.49 1.43 -0.68; O 1.35 2.54 0.70; O 1.74 -0.73 2.30; O 1.64 -2.46 -0.56; Ga -2.45 1.60 1.21; O 3.25 0.59 0.40; Ga 0.17 -3.08 -1.49", "H's_wavenumbers_cm⁻¹": [1753, 886, 526], "highest_filled_Kohn–Sham_level_with_over_8%_on_H,_where_near_or_over_the_valence_edge_eV": {"r²SCAN": -1.24, "HSE06": -2.38, "DD-PBE0": -3.57, "HISS": -3.19, "HSE06, relaxed": -2.42}, "formation_energy_eV": {"r²SCAN": 0.58, "HSE06": 0.39, "DD-PBE0": -0.11, "HISS": 0.01, "HSE06, relaxed": 0.38}, "of_which_the_images'_correction_in_r²SCAN_eV": 0.15, "to_add_for_a_free_energy_eV": {"for its H, against 0.05 bar of H₂": {"100 °C": 0.31}}}, {"charge": "−1", "searched_as": "a hydroxyl beside two trapped electrons", "starting_structures": "91, of which 10 gave electrons to the conduction band, 24 went to another place or bonding and 3 trapped their charge elsewhere in the film", "hydrogen_is": "a hydroxyl", "hydrogen": [{"nearest_O_Å": 0.968, "next_O_Å": 2.71, "between_those_O_Å": 3.25, "nearest_O's_metals": "Zn at 2.06 Å (4 O), Zn at 2.08 Å (4 O), Zn at 2.08 Å (4 O)", "Bader_charge_e": 0.54}], "trapped_electrons": {"of_the_highest_filled_level": "Zn with 2 O has 23% (and gains 0.63 e), Zn with 3 O has 17% (and gains 0.50 e)", "closest_of_those_metals": "Zn–Zn at 2.64 Å, against 3.53 in the perfect film"}, "from_the_chosen_site_Å": 3.3, "film's_change": {"furthest_move": "O by 2.29 Å", "move_over_0.5_Å": "1 O and 3 Zn", "bonds_broken": "6 Zn–O", "bonds_made": "1 Ga–O and 3 Zn–O"}, "atoms_within_3.5_Å_xyz": "H 0.00 0.00 0.00; O 0.76 0.49 -0.34; Zn -1.26 0.70 1.98; Zn 2.45 -0.09 0.74; Zn 0.99 2.28 0.66; Zn 0.07 -1.57 2.11; Zn 1.65 -0.27 -2.06; O -2.29 1.41 0.30; O 2.00 -1.85 1.55; Zn -1.36 2.59 -1.12; O -0.71 1.63 -2.64; O 3.02 -0.97 -0.92; Ga -3.26 0.13 -0.64; O -0.29 2.47 2.22; O 2.45 1.56 1.74; O -2.59 -0.55 -2.18", "H's_wavenumbers_cm⁻¹": [3644, 802, 538], "trapped_electrons'_Kohn–Sham_level_eV": {"r²SCAN": -0.87, "HSE06": -1.55, "DD-PBE0": -2.6, "HISS": -2.06, "HSE06, relaxed": -1.52}, "formation_energy_eV": {"r²SCAN": 0.82, "HSE06": 0.53, "DD-PBE0": 0.07, "HISS": 0.34, "HSE06, relaxed": 0.51}, "of_which_the_images'_correction_in_r²SCAN_eV": 0.12, "to_add_for_a_free_energy_eV": {"for its H, against 0.05 bar of H₂": {"100 °C": 0.42}}, "relaxed_at_+1,_in_r²SCAN_at_the_lower_cutoff": {"over_the_form_given_at_+1_eV": 0.95, "film's_furthest_atom_from_its_first_place_Å": 2.04}}], "level_(+1/−1)_from_the_conduction_edge_eV": {"r²SCAN": 0.48, "HSE06": 0.26, "DD-PBE0": -0.23, "HISS": -0.08, "HSE06, relaxed": 0.25}, "that_level_with_each_form_at_−1_eV": {"searched as H⁻ on metal": {"r²SCAN": 0.48, "HSE06": 0.26, "DD-PBE0": -0.23, "HISS": -0.08, "HSE06, relaxed": 0.25}, "searched as a hydroxyl beside two trapped electrons": {"r²SCAN": 0.6, "HSE06": 0.33, "DD-PBE0": -0.14, "HISS": 0.09, "HSE06, relaxed": 0.31}}, "stable_charge_at_the_conduction_edge,_before_any_hop": {"r²SCAN": "+1", "HSE06": "+1", "DD-PBE0": "−1", "HISS": "−1", "HSE06, relaxed": "+1"}, "those_methods_agree_on_it": false, "notes": ["At charge +1, the film doesn't go back once the defect is undone, but in r²SCAN stays 0.15 eV over where it began.", "At charge 0, relaxing in HSE06 led to another structure, with a move of 0.8 Å, so that has no value.", "In the first form at −1, the film doesn't go back once the defect is undone, but in r²SCAN stays 0.05 eV over where it began.", "In the second form at −1, the film doesn't go back once the defect is undone, but in r²SCAN stays 1.31 eV over where it began."], "note_on_the_runs": "A run of rough relaxations has up to four, with the time of all and the steps of the longest.", "run_times": ["rough r²SCAN relaxations of a search, in our DFT code, 57 runs (156 to 157 atoms): 64 to 2,735 s each on 4 vCPUs (AMD EPYC, Intel Xeon).", "relaxations with a learned potential, and not DFT, 2 runs (157 atoms): 5 to 7 s each on one shared H100.", "r²SCAN relaxation and single point, in our DFT code, 8 runs (156 to 157 atoms): 134 to 750 s each on 8 vCPUs (AMD EPYC, Intel Xeon).", "single points in HSE06, DD-PBE0, HISS, with the search for lower states, in our DFT code, 5 runs (156 to 157 atoms): 38 to 134 s each on one H100.", "HSE06 relaxation and single point, in our DFT code, 5 runs (156 to 157 atoms): 20 to 64 s each on one H100.", "r²SCAN force constants by finite differences, in our DFT code, 3 runs (157 atoms): 148 to 317 s each on 8 vCPUs (AMD EPYC).", "the molecule H₂ in each method, in our DFT code (2 atoms): 42 s on one H200.", "single points in r²SCAN, HSE06, DD-PBE0, HISS, with the search for lower states, in our DFT code (156 atoms): 116 s on one H100.", "single points in HSE06, with the search for lower states, in our DFT code (156 atoms): 33 s on one H100."]}